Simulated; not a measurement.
{"formula": "YBi3V4O16", "space_group": "C222", "property": "electric field gradients and quadrupole couplings", "method": {"name": "r²SCAN", "program": "dft", "known_error": "In our tests on 74 crystals, 83 quadrupole couplings of various elements lay typically 10% from the measured ones, and within 25% four times in five, though small ones can be far off."}, "notes": ["The gradients are for atoms at rest. Vzz is the tensor's principal value of largest size. A coupling is the size of eQVzz/h, for the isotope's tabulated quadrupole moment Q (Stone, IAEA, INDC(NDS)-0833, 2021, and for Bi arXiv:2503.19488). A site's number counts its element's sites in the structure's order. The gradients are calculated with harder PAW data than usual, which can change the gradients at elements other than Bi by about a tenth.", "Spin–orbit coupling is left out, which can move the gradients at and beside Bi. In our tests it moved some heavy elements' by next to nothing, and Bi's in Bi₂Se₃ by over half.", "The remaining notes are on the crystal's structure and ground state.", "With spin–orbit coupling a gap in r²SCAN is usually too narrow, so it needn't be nearer the real one than the gap without."], "values": {"sites": {"Y": {"Vzz_1e21_V_per_m2": 3.86, "asymmetry": 0.28}, "Bi1": {"Vzz_1e21_V_per_m2": 6.06, "asymmetry": 0.27, "Vzz_axis": "along a", "isotope": "209Bi", "quadrupole_coupling_size_MHz": 61.9, "highest_NQR_line_MHz": 10.3}, "Bi2": {"Vzz_1e21_V_per_m2": 10.2, "asymmetry": 0.0, "Vzz_axis": "at 83° to its shortest bond (to O)", "isotope": "209Bi", "quadrupole_coupling_size_MHz": 104, "highest_NQR_line_MHz": 17.3}, "V1": {"Vzz_1e21_V_per_m2": -4.42, "asymmetry": 0.03, "isotope": "51V", "quadrupole_coupling_size_MHz": 5.56, "highest_NQR_line_MHz": 1.19}, "V2": {"Vzz_1e21_V_per_m2": -3.23, "asymmetry": 0.03, "isotope": "51V", "quadrupole_coupling_size_MHz": 4.06, "highest_NQR_line_MHz": 0.869}, "V3": {"Vzz_1e21_V_per_m2": -2.99, "asymmetry": 0.0, "isotope": "51V", "quadrupole_coupling_size_MHz": 3.76, "highest_NQR_line_MHz": 0.805}, "O1": {"Vzz_1e21_V_per_m2": -2.36, "asymmetry": 0.45, "isotope": "17O", "quadrupole_coupling_size_MHz": 1.46, "highest_NQR_line_MHz": 0.423}, "O2": {"Vzz_1e21_V_per_m2": -3.33, "asymmetry": 0.59, "isotope": "17O", "quadrupole_coupling_size_MHz": 2.06, "highest_NQR_line_MHz": 0.584}, "O3": {"Vzz_1e21_V_per_m2": -3.33, "asymmetry": 0.47, "isotope": "17O", "quadrupole_coupling_size_MHz": 2.06, "highest_NQR_line_MHz": 0.594}, "O4": {"Vzz_1e21_V_per_m2": 2.99, "asymmetry": 0.76, "isotope": "17O", "quadrupole_coupling_size_MHz": 1.85, "highest_NQR_line_MHz": 0.51}}}, "structure": {"cell": {"a": 6.401, "b": 10.256, "c": 10.285}, "sites": [["Y", "2a", 0, 0, 0], ["Bi", "2c", 0.5, 0, 0.5], ["Bi", "4k", 0.25, 0.25, 0.2472], ["V", "2b", 0, 0.5, 0], ["V", "2d", 0, 0, 0.5], ["V", "4k", 0.25, 0.25, 0.7556], ["O", "8l", 0.0811, 0.1574, 0.8463], ["O", "8l", 0.0814, 0.3408, 0.6635], ["O", "8l", 0.17, 0.0911, 0.4093], ["O", "8l", 0.174, 0.4106, 0.0893]], "relaxed_in": "r²SCAN", "starting_structure": "a guess, made by putting other elements into another crystal's structure, and relaxing or resizing it with learned potentials"}, "ground_state": {"method": "r²SCAN", "program": "dft", "energy_above_hull_meV_per_atom": 3, "magnetic_order": "none"}, "notes_on_the_results": {"notes": ["By Löwdin's projections, Bi1's p orbital along the axis of Vzz holds 0.46 electrons, and the two across it 0.48 each on average; Bi2's p orbital along the axis of Vzz holds 0.46 electrons, and the two across it 0.48 each on average. These counts move charge from anions to cations, so they compare only between sites with like neighbours, and to about 0.03 electron. In our tests an imbalance of under 0.2 electron followed the gradient poorly.", "The remaining notes are on the crystal's structure and ground state.", "Without spin–orbit coupling, a wide gap in r²SCAN of an oxide of Bi is typically within about 10% of the measured edge of absorption."]}, "run_times": {"this_property": ["r²SCAN single point with electric field gradients (24 atoms, 108 k-points, 800 eV cutoff): 83 s on 4 vCPUs (AMD EPYC).", "r²SCAN single point (24 atoms, 108 k-points): 47 s on 4 vCPUs (AMD EPYC).", "Together these used 8.7 vCPU-minutes."]}}